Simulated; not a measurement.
{"formula": "Ca2RhCuGa", "space_group": "Imm2", "property": "orbital make-up of the electronic states", "method": {"name": "r²SCAN, with Löwdin's projections of the states", "program": "our DFT code", "known_error": "In our tests on 61 crystals, our DFT code and VASP agreed within 0.05 eV on a centre and 1 point on a share nine times in ten, but another choice of orbitals often changes a share by 10 to 60% of itself, and typically moves a centre by 0.1 eV, or by 0.3 for an early metal's d and 0.7 for a metal's p."}, "notes": ["Our DFT code projects the states on free atoms' orbitals, made orthogonal by Löwdin's method, and our own script averages over energy, so counts and shares are approximate.", "A shell's centre is the mean energy of the middle 80% of its filled states, over all its element's atoms, and its marks are the means around their 10% and 90% points. Its count includes its share of the bonds, so a formally empty shell has one too.", "Energies are from the Fermi level, and states are counted down to −12 eV, or −17 for Ga 4s and Ga 4p. A shell may have gaps between its marks, so its centre is a mean and needn't be a level. Weight in a distant band can pull a mark far out, and the centre too.", "Densities of states are of both spins, and are converged to about 5%, except beside narrow peaks and in dips. Those at the Fermi level are averaged over about 0.1 eV, so beside a steep edge they take in its tail.", "The rest of the states lies in shells that aren't named, such as most elements' outer s, or in no orbital, as between the atoms. Most metals' empty p shells aren't projected on, so their neighbours' counts and shares take in part of that weight.", "The empty d shell of Ca is projected on for the shares, and not for the counts.", "The d shell of Ca is wide enough to take in part of the neighbours' states, so its weight at the Fermi level can be too high."], "structure": {"cell": {"a": 4.177, "b": 9.024, "c": 5.445}, "sites": [["Ca", "4d", 0, 0.305, 0], ["Rh", "2a", 0, 0, 0.253], ["Cu", "2a", 0, 0, 0.7477], ["Ga", "2b", 0, 0.5, 0.5088]], "relaxed_in": "r²SCAN", "starting_structure": "a calculated one from the Open Quantum Materials Database"}, "values": {"filled_shells": {"Rh 4d": {"electrons_per_atom": 8.7, "centre_eV": -2.18, "lower_mark_eV": -3.6, "upper_mark_eV": -1.2}, "Cu 3d": {"electrons_per_atom": 9.8, "centre_eV": -3.18, "lower_mark_eV": -3.6, "upper_mark_eV": -2.3}, "Ga 4s": {"electrons_per_atom": 1.5, "centre_eV": -6.49, "lower_mark_eV": -7.8, "upper_mark_eV": -1.6}, "Ga 4p": {"electrons_per_atom": 2.8, "centre_eV": -2.57, "lower_mark_eV": -4.4, "upper_mark_eV": -0.3}}, "states_at_the_fermi_level_per_eV_per_atom": 0.46, "mean_states_per_eV_per_atom_in_ranges_from_the_fermi_level": {"−1.5 to 0 eV": 0.48, "−0.3 to 0 eV": 0.45, "0 to 0.3 eV": 0.49, "0 to 1.5 eV": 0.54}, "shares_at_the_fermi_level_percent": {"Ga 4p": 32, "Ca 3d": 23, "Rh 4d": 20, "Cu 3d": 3, "Ga 4s": 2, "the rest": 20}, "states_at_the_fermi_level_per_eV_per_atom_of_its_element": {"Ca 3d": 0.26, "Rh 4d": 0.46, "Cu 3d": 0.075, "Ga 4s": 0.039, "Ga 4p": 0.74}}, "ground_state": {"method": "r²SCAN", "program": "our DFT code", "energy_above_hull_meV_per_atom": 7, "magnetic_order": "none"}, "notes_on_the_results": {"notes": ["Within 1.5 eV of the Fermi level the density of states, per eV and atom and averaged over about 0.1 eV, is highest (0.75) at the lower end of that range. Within 1.5 eV of the Fermi level it is lowest (0.43) at −0.85 eV."]}, "run_times": {"this_property": ["Our DFT code, r²SCAN single point with density of states, 2 runs (5 atoms, 9×9×9 k-mesh, 17×17×17 k-mesh for the density of states): 31 to 33 s each on 16 vCPUs (AMD EPYC).", "Of these, the runs added for the analysis of the shells (methods run: r²SCAN) used 8.8 vCPU-minutes.", "Of these, the runs added for the analysis of the Fermi level (methods run: r²SCAN) used 8.3 vCPU-minutes.", "A calculation may also rest on runs that weren't added for it."]}}